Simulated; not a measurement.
{"formula": "Y2PdSn6", "space_group": "Cmmm", "property": "electric field gradients and quadrupole couplings", "method": {"name": "r²SCAN", "program": "our DFT code", "known_error": "In our tests on 74 crystals, 83 quadrupole couplings of various elements lay typically 10% from the measured ones, and within 25% four times in five, though small ones can be far off."}, "notes": ["The gradients are for atoms at rest. Vzz is the tensor's principal value of largest size. A coupling is the size of eQVzz/h, for the isotope's tabulated quadrupole moment Q (Stone, IAEA, INDC(NDS)-0833, 2021). A site's number counts its element's sites in the structure's order.", "Spin–orbit coupling is left out, which can move the gradients at and beside Sn. In our tests it moved some heavy elements' by next to nothing, and Bi's in Bi₂Se₃ by over half.", "The gradient at Pd is what is left of large parts that cancel. In our repeats of gradients over 0.3 × 10²¹ V/m² that passed our other checks, our DFT code's and VASP's sizes differed by over a quarter at 3 of 36 sites of Pd and 12 of 55 of Pt."], "caution": "Some of these results are doubtful; see the notes after them.", "values": {"sites": {"Y": {"Vzz_1e21_V_per_m2": 0.88, "asymmetry": 0.14}, "Pd": {"Vzz_1e21_V_per_m2": 0.61, "asymmetry": 0.91, "Vzz_axis": "along a", "isotope": "105Pd", "quadrupole_coupling_size_MHz": 9.68, "highest_NQR_line_MHz": 2.6}, "Sn1": {"Vzz_1e21_V_per_m2": -5.51, "asymmetry": 0.29}, "Sn2": {"Vzz_1e21_V_per_m2": -6.15, "asymmetry": 0.34}, "Sn3": {"Vzz_1e21_V_per_m2": -16.4, "asymmetry": 0.87}}}, "structure": {"cell": {"a": 4.376, "b": 23.092, "c": 4.454}, "sites": [["Y", "4i", 0, 0.1779, 0], ["Pd", "2c", 0.5, 0, 0.5], ["Sn", "4i", 0, 0.4283, 0], ["Sn", "4j", 0, 0.0736, 0.5], ["Sn", "4j", 0, 0.2932, 0.5]], "relaxed_in": "r²SCAN", "starting_structure": "a calculated one from the Open Quantum Materials Database"}, "ground_state": {"method": "r²SCAN", "program": "our DFT code", "energy_above_hull_meV_per_atom": 0, "magnetic_order": "none"}, "notes_on_the_results": {"notes": ["At Pd, a coarser mesh of k-points changes the gradient by 22%.", "By Löwdin's projections, Pd's d orbitals hold 9.32 electrons, and dxy + dx²−y² − (dxz + dyz)/2 − dz² is 0.00, with z along the axis of Vzz. These counts move charge from anions to cations, so they compare only between sites with like neighbours, and to about 0.03 electron. A positive imbalance makes Vzz more positive, but uneven p orbitals, which aren't counted, often outweigh it.", "At Y, Sn1, Sn2 and Sn3, a coarser mesh of k-points may change the gradient by up to a quarter, or by 0.04 × 10²¹ V/m² where it is small.", "Where the asymmetry is near 1, Vzz's sign and axis say little."]}, "run_times": {"this_property": ["Our DFT code, r²SCAN single point with electric field gradients, 2 runs (9 atoms): 11 s (800 k-points) and 25 s (1,760 k-points) on 16 vCPUs (AMD EPYC).", "Our DFT code, r²SCAN single point (9 atoms, 480 k-points): 37 s on 4 vCPUs (AMD EPYC).", "Together these used 12 vCPU-minutes."]}}